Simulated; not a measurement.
{"material": "amorphous Al₀.₉Be₀.₁O₁.₂₄N₀.₁₄ on GaN", "family": "amorphous insulators on GaN and silicon carbide", "design": {"channel": "GaN", "host": "Al", "guest": "Be", "share": 0.1, "nitrogen": 0.1}, "what": "one periodic stack of amorphous Al₀.₉Be₀.₁O₁.₂₄N₀.₁₄ and GaN(0001), with two interfaces", "formula": "Al51Be6Ga120H18N129O78", "method": "Quenched from the melt with the learned potential PET-MAD, and partly relaxed in r²SCAN with the channel's inner planes held. The barriers use this stack's line-up, HSE06 edges for the channel, and dielectric-dependent PBE0 edges for the vibrating glass. The channel is two mirrored halves, whose backs are capped with hydrogen and face each other across a gap.", "check_against_measurements": {"summary": "Barriers for holes were compared with 18 photoemission values from three groups, mostly of simple oxides on GaN. A change of insulator within one group's values was 0.63 eV off, against 1.03 eV for predicting no change, but among the metal oxides alone it was hardly better than predicting no change. Barriers for electrons failed the same check (1.6 eV off, no better than no change), and oxynitrides, the interface's own dipole and the other properties are unchecked.", "properties": {"barrier for holes": {"bar": "missed, with an error in a change of 0.63 eV, where 0.5 was allowed and predicting no change gives 1.03", "least_change_taken_as_resolved": "0.65 eV"}}, "failed": {"barrier for electrons": "an error in a change of 1.63 eV, against a bar of 0.50 and 1.60 for predicting no change"}}, "known_limit": "Against 12 measured cases on GaN and SiC, ten of this method's conduction edges were within about 0.8 eV, as often high as low. MgO's was about 3 eV too low, and that of an oxide of Al and Ti 1.5 eV too high. So a change in the barrier for electrons between insulators was no better than predicting none.", "caveats": ["By our own rule, a cell is partly crystallised if its cations' strongest Bragg peak is over half a perfect crystal's. Glassy ones have 0.15 to 0.4 of it, and some lie between.", "The hybrid's gaps of these glasses can miss those of real films by about 2 eV either way. Silica's is 9.9 eV against a measured 8.9 (Afanas'ev and Stesmans, 2000), and MgO's barriers on GaN are 2.3 eV for holes and 0.1 for electrons, against a measured 1.2 and 2.8 (Supardan and colleagues, 2019)."], "against_photoemission": "This very pair wasn't compared. In the check's Al₂O₃ on GaN, the insulator's conduction edge over the channel's valence edge is 0.13 eV above the median of 3 series of measurements (whose values span 0.8 eV), and the barrier for holes is within 0.1 eV of the median of 2 series of measurements (whose values span 0.8 eV). Nitrogen moves the valence edge, and this design may miss by another amount.", "quench_ps": 13.8, "partly_crystallised": false, "strongest_bragg_peak_of_the_cations": 0.285, "barriers_ev": {"electrons": 1.782, "holes": 1.59}, "r2scan_gap_at_one_k_point_ev": 1.165, "largest_force_left_ev_angstrom": 0.043, "structure_from_learned_potential": {"lattice_angstrom": [[9.567, 5.524, 0.0], [-9.567, 5.524, 0.0], [0.0, 0.0, 45.952]], "sites_fractional": [["Ga", 0.0026, 0.5043, 0.6093], ["Ga", 0.169, 0.8381, 0.6093], ["Ga", 0.0001, 0.997, 0.6077], ["Ga", 0.1683, 0.3278, 0.611], ["Ga", 0.3336, 0.6671, 0.6089], ["Ga", 0.3362, 0.1685, 0.6099], ["Ga", 0.4935, 0.4982, 0.6119], ["Ga", 0.6661, 0.8377, 0.6116], ["Ga", 0.4988, 0.0019, 0.6125], ["Ga", 0.6745, 0.3433, 0.6075], ["Ga", 0.8388, 0.6708, 0.6116], ["Ga", 0.8356, 0.1689, 0.6147], ["N", 0.167, 0.6701, 0.5959], ["N", 0.3365, 0.002, 0.5958], ["N", 0.1679, 0.1645, 0.5957], ["N", 0.3291, 0.4966, 0.596], ["N", 0.5009, 0.8369, 0.5968], ["N", 0.504, 0.3403, 0.596], ["N", 0.6668, 0.6678, 0.5994], ["N", 0.8327, 0.0022, 0.5973], ["N", 0.6703, 0.1694, 0.5979], ["N", 0.8395, 0.5075, 0.5954], ["N", 0.0002, 0.8323, 0.5953], ["N", 0.0016, 0.3337, 0.5984], ["Ga", 0.1667, 0.6673, 0.5537], ["Ga", 0.3344, 0.0003, 0.5539], ["Ga", 0.1674, 0.1668, 0.5536], ["Ga", 0.3326, 0.499, 0.5539], ["Ga", 0.5004, 0.8344, 0.5543], ["Ga", 0.5002, 0.3346, 0.5539], ["Ga", 0.6666, 0.6666, 0.5553], ["Ga", 0.8325, 0.0005, 0.5545], ["Ga", 0.6672, 0.1659, 0.5549], ["Ga", 0.8344, 0.5016, 0.5533], ["Ga", 0.9999, 0.8327, 0.5534], ["Ga", 0.9998, 0.3324, 0.555], ["N", 0.0, 0.5, 0.5401], ["N", 0.1667, 0.8333, 0.5401], ["N", 0.0, 0.0, 0.5401], ["N", 0.1667, 0.3333, 0.5401], ["N", 0.3333, 0.6667, 0.5401], ["N", 0.3333, 0.1667, 0.5401], ["N", 0.5, 0.5, 0.5401], ["N", 0.6667, 0.8333, 0.5401], ["N", 0.5, 0.0, 0.5401], ["N", 0.6667, 0.3333, 0.5401], ["N", 0.8333, 0.6667, 0.5401], ["N", 0.8333, 0.1667, 0.5401], ["Ga", 0.0, 0.5, 0.4975], ["Ga", 0.1667, 0.8333, 0.4975], ["Ga", 0.0, 0.0, 0.4975], ["Ga", 0.1667, 0.3333, 0.4975], ["Ga", 0.3333, 0.6667, 0.4975], ["Ga", 0.3333, 0.1667, 0.4975], ["Ga", 0.5, 0.5, 0.4975], ["Ga", 0.6667, 0.8333, 0.4975], ["Ga", 0.5, 0.0, 0.4975], ["Ga", 0.6667, 0.3333, 0.4975], ["Ga", 0.8333, 0.6667, 0.4975], ["Ga", 0.8333, 0.1667, 0.4975], ["N", 0.1667, 0.6667, 0.4836], ["N", 0.3333, 1.0, 0.4836], ["N", 0.1667, 0.1667, 0.4836], ["N", 0.3333, 0.5, 0.4836], ["N", 0.5, 0.8333, 0.4836], ["N", 0.5, 0.3333, 0.4836], ["N", 0.6667, 0.6667, 0.4836], ["N", 0.8333, 1.0, 0.4836], ["N", 0.6667, 0.1667, 0.4836], ["N", 0.8333, 0.5, 0.4836], ["N", 0.0, 0.8333, 0.4836], ["N", 1.0, 0.3333, 0.4836], ["Ga", 0.1667, 0.6667, 0.441], ["Ga", 0.3333, 1.0, 0.441], ["Ga", 0.1667, 0.1667, 0.441], ["Ga", 0.3333, 0.5, 0.441], ["Ga", 0.5, 0.8333, 0.441], ["Ga", 0.5, 0.3333, 0.441], ["Ga", 0.6667, 0.6667, 0.441], ["Ga", 0.8333, 1.0, 0.441], ["Ga", 0.6667, 0.1667, 0.441], ["Ga", 0.8333, 0.5, 0.441], ["Ga", 0.0, 0.8333, 0.441], ["Ga", 1.0, 0.3333, 0.441], ["N", 0.0, 0.5, 0.4271], ["N", 0.1667, 0.8333, 0.4271], ["N", 0.0, 0.0, 0.4271], ["N", 0.1667, 0.3333, 0.4271], ["N", 0.3333, 0.6667, 0.4271], ["N", 0.3333, 0.1667, 0.4271], ["N", 0.5, 0.5, 0.4271], ["N", 0.6667, 0.8333, 0.4271], ["N", 0.5, 0.0, 0.4271], ["N", 0.6667, 0.3333, 0.4271], ["N", 0.8333, 0.6667, 0.4271], ["N", 0.8333, 0.1667, 0.4271], ["Ga", 0.0, 0.5, 0.3845], ["Ga", 0.1667, 0.8333, 0.3845], ["Ga", 0.0, 0.0, 0.3845], ["Ga", 0.1667, 0.3333, 0.3845], ["Ga", 0.3333, 0.6667, 0.3845], ["Ga", 0.3333, 0.1667, 0.3845], ["Ga", 0.5, 0.5, 0.3845], ["Ga", 0.6667, 0.8333, 0.3845], ["Ga", 0.5, 0.0, 0.3845], ["Ga", 0.6667, 0.3333, 0.3845], ["Ga", 0.8333, 0.6667, 0.3845], ["Ga", 0.8333, 0.1667, 0.3845], ["N", 0.1667, 0.6667, 0.3706], ["N", 0.3333, 1.0, 0.3706], ["N", 0.1667, 0.1667, 0.3706], ["N", 0.3333, 0.5, 0.3706], ["N", 0.5, 0.8333, 0.3706], ["N", 0.5, 0.3333, 0.3706], ["N", 0.6667, 0.6667, 0.3706], ["N", 0.8333, 1.0, 0.3706], ["N", 0.6667, 0.1667, 0.3706], ["N", 0.8333, 0.5, 0.3706], ["N", 0.0, 0.8333, 0.3706], ["N", 1.0, 0.3333, 0.3706], ["H", 0.3333, 1.0, 0.3484], ["H", 0.1667, 0.1667, 0.3484], ["H", 0.3333, 0.5, 0.3484], ["H", 0.5, 0.8333, 0.3484], ["H", 0.6667, 0.6667, 0.3484], ["H", 0.6667, 0.1667, 0.3484], ["H", 0.8333, 0.5, 0.3484], ["H", 0.0, 0.8333, 0.3484], ["H", 1.0, 0.3333, 0.3484], ["Ga", 0.0038, 0.5142, 0.9983], ["Ga", 0.1673, 0.846, 0.0027], ["Ga", 0.016, 0.0001, 0.0017], ["Ga", 0.1618, 0.3157, 0.9987], ["Ga", 0.3365, 0.6708, 0.9993], ["Ga", 0.3333, 0.1601, 0.9984], ["Ga", 0.4998, 0.4933, 0.9985], ["Ga", 0.6655, 0.8302, 0.9988], ["Ga", 0.5132, 0.0011, 0.0022], ["Ga", 0.6674, 0.3293, 0.9993], ["Ga", 0.8295, 0.6626, 0.0011], ["Ga", 0.843, 0.1702, 0.0004], ["N", 0.1708, 0.6744, 0.0132], ["N", 0.3465, 0.0023, 0.0141], ["N", 0.1753, 0.1678, 0.0167], ["N", 0.3298, 0.4948, 0.0097], ["N", 0.5022, 0.829, 0.0149], ["N", 0.4993, 0.3299, 0.0136], ["N", 0.6627, 0.6619, 0.0135], ["N", 0.8396, 0.9978, 0.0115], ["N", 0.6774, 0.1684, 0.0154], ["N", 0.8342, 0.4982, 0.0133], ["N", 0.9908, 0.8228, 0.0167], ["N", 0.0092, 0.3437, 0.0116], ["Ga", 0.1671, 0.6675, 0.0563], ["Ga", 0.3358, 0.0016, 0.0567], ["Ga", 0.1685, 0.1672, 0.0577], ["Ga", 0.3331, 0.4988, 0.0551], ["Ga", 0.5003, 0.8326, 0.0569], ["Ga", 0.4997, 0.3327, 0.0559], ["Ga", 0.666, 0.666, 0.0562], ["Ga", 0.8338, 0.9993, 0.0557], ["Ga", 0.6683, 0.1676, 0.057], ["Ga", 0.8334, 0.4995, 0.0562], ["Ga", 0.9983, 0.8318, 0.0579], ["Ga", 0.0017, 0.3353, 0.0557], ["N", 0.0, 0.5, 0.0704], ["N", 0.1667, 0.8333, 0.0704], ["N", 0.0, 0.0, 0.0704], ["N", 0.1667, 0.3333, 0.0704], ["N", 0.3333, 0.6667, 0.0704], ["N", 0.3333, 0.1667, 0.0704], ["N", 0.5, 0.5, 0.0704], ["N", 0.6667, 0.8333, 0.0704], ["N", 0.5, 0.0, 0.0704], ["N", 0.6667, 0.3333, 0.0704], ["N", 0.8333, 0.6667, 0.0704], ["N", 0.8333, 0.1667, 0.0704], ["Ga", 0.0, 0.5, 0.113], ["Ga", 0.1667, 0.8333, 0.113], ["Ga", 0.0, 0.0, 0.113], ["Ga", 0.1667, 0.3333, 0.113], ["Ga", 0.3333, 0.6667, 0.113], ["Ga", 0.3333, 0.1667, 0.113], ["Ga", 0.5, 0.5, 0.113], ["Ga", 0.6667, 0.8333, 0.113], ["Ga", 0.5, 0.0, 0.113], ["Ga", 0.6667, 0.3333, 0.113], ["Ga", 0.8333, 0.6667, 0.113], ["Ga", 0.8333, 0.1667, 0.113], ["N", 0.1667, 0.6667, 0.127], ["N", 0.3333, 1.0, 0.127], ["N", 0.1667, 0.1667, 0.127], ["N", 0.3333, 0.5, 0.127], ["N", 0.5, 0.8333, 0.127], ["N", 0.5, 0.3333, 0.127], ["N", 0.6667, 0.6667, 0.127], ["N", 0.8333, 1.0, 0.127], ["N", 0.6667, 0.1667, 0.127], ["N", 0.8333, 0.5, 0.127], ["N", 0.0, 0.8333, 0.127], ["N", 1.0, 0.3333, 0.127], ["Ga", 0.1667, 0.6667, 0.1696], ["Ga", 0.3333, 1.0, 0.1696], ["Ga", 0.1667, 0.1667, 0.1696], ["Ga", 0.3333, 0.5, 0.1696], ["Ga", 0.5, 0.8333, 0.1696], ["Ga", 0.5, 0.3333, 0.1696], ["Ga", 0.6667, 0.6667, 0.1696], ["Ga", 0.8333, 1.0, 0.1696], ["Ga", 0.6667, 0.1667, 0.1696], ["Ga", 0.8333, 0.5, 0.1696], ["Ga", 0.0, 0.8333, 0.1696], ["Ga", 1.0, 0.3333, 0.1696], ["N", 0.0, 0.5, 0.1835], ["N", 0.1667, 0.8333, 0.1835], ["N", 0.0, 0.0, 0.1835], ["N", 0.1667, 0.3333, 0.1835], ["N", 0.3333, 0.6667, 0.1835], ["N", 0.3333, 0.1667, 0.1835], ["N", 0.5, 0.5, 0.1835], ["N", 0.6667, 0.8333, 0.1835], ["N", 0.5, 0.0, 0.1835], ["N", 0.6667, 0.3333, 0.1835], ["N", 0.8333, 0.6667, 0.1835], ["N", 0.8333, 0.1667, 0.1835], ["Ga", 0.0, 0.5, 0.2261], ["Ga", 0.1667, 0.8333, 0.2261], ["Ga", 0.0, 0.0, 0.2261], ["Ga", 0.1667, 0.3333, 0.2261], ["Ga", 0.3333, 0.6667, 0.2261], ["Ga", 0.3333, 0.1667, 0.2261], ["Ga", 0.5, 0.5, 0.2261], ["Ga", 0.6667, 0.8333, 0.2261], ["Ga", 0.5, 0.0, 0.2261], ["Ga", 0.6667, 0.3333, 0.2261], ["Ga", 0.8333, 0.6667, 0.2261], ["Ga", 0.8333, 0.1667, 0.2261], ["N", 0.1667, 0.6667, 0.24], ["N", 0.3333, 1.0, 0.24], ["N", 0.1667, 0.1667, 0.24], ["N", 0.3333, 0.5, 0.24], ["N", 0.5, 0.8333, 0.24], ["N", 0.5, 0.3333, 0.24], ["N", 0.6667, 0.6667, 0.24], ["N", 0.8333, 1.0, 0.24], ["N", 0.6667, 0.1667, 0.24], ["N", 0.8333, 0.5, 0.24], ["N", 0.0, 0.8333, 0.24], ["N", 1.0, 0.3333, 0.24], ["H", 0.3333, 1.0, 0.2622], ["H", 0.1667, 0.1667, 0.2622], ["H", 0.3333, 0.5, 0.2622], ["H", 0.5, 0.8333, 0.2622], ["H", 0.6667, 0.6667, 0.2622], ["H", 0.6667, 0.1667, 0.2622], ["H", 0.8333, 0.5, 0.2622], ["H", 0.0, 0.8333, 0.2622], ["H", 1.0, 0.3333, 0.2622], ["Al", 0.7636, 0.54, 0.8214], ["O", 0.2054, 0.1285, 0.7295], ["O", 0.0641, 0.473, 0.8606], ["O", 0.3343, 0.7072, 0.9589], ["O", 0.4116, 0.5924, 0.7002], ["Al", 0.5619, 0.8861, 0.8375], ["O", 0.747, 0.9908, 0.7505], ["O", 0.9956, 0.9756, 0.6482], ["N", 0.6471, 0.0422, 0.8121], ["O", 0.4977, 0.2233, 0.7465], ["Be", 0.7967, 0.6506, 0.8845], ["Al", 0.5263, 0.5178, 0.7177], ["Al", 0.1629, 0.4966, 0.7597], ["O", 0.6884, 0.6671, 0.907], ["O", 0.7592, 0.3759, 0.7465], ["O", 0.5369, 0.8572, 0.702], ["O", 0.6962, 0.3669, 0.6483], ["O", 0.4279, 0.3266, 0.8516], ["Al", 0.3763, 0.4555, 0.8587], ["O", 0.6263, 0.5824, 0.8059], ["Al", 0.6184, 0.3702, 0.7665], ["O", 0.3219, 0.4607, 0.8243], ["O", 0.344, 0.1971, 0.9565], ["O", 0.694, 0.15, 0.9108], ["Be", 0.0169, 0.8476, 0.6611], ["O", 0.4498, 0.5144, 0.6509], ["O", 0.8205, 0.7824, 0.7425], ["Al", 0.0013, 0.2288, 0.9375], ["O", 0.1647, 0.278, 0.6515], ["O", 0.1192, 0.109, 0.9103], ["Al", 0.0472, 0.0591, 0.7978], ["Al", 0.6623, 0.2585, 0.7185], ["O", 0.3702, 0.0605, 0.8245], ["Be", 0.8876, 0.4648, 0.7271], ["Al", 0.3691, 0.7188, 0.7126], ["N", 0.6503, 0.3021, 0.9596], ["Al", 0.1466, 0.9544, 0.7213], ["O", 0.9114, 0.8381, 0.8732], ["O", 0.4033, 0.8459, 0.8542], ["Be", 0.1772, 0.1937, 0.8826], ["N", 0.4897, 0.7661, 0.8041], ["Al", 0.9591, 0.6899, 0.9362], ["O", 0.2328, 0.3567, 0.8816], ["O", 0.1085, 0.8191, 0.7483], ["O", 0.038, 0.6078, 0.9578], ["Al", 0.6433, 0.9201, 0.7838], ["Al", 0.7985, 0.0881, 0.8954], ["Be", 0.8372, 0.9197, 0.758], ["Al", 0.7353, 0.6812, 0.7746], ["O", 0.7104, 0.5231, 0.8602], ["O", 0.9182, 0.6237, 0.8993], ["O", 0.9986, 0.5169, 0.6507], ["Al", 0.4958, 0.8494, 0.9409], ["O", 0.2243, 0.2052, 0.8006], ["Al", 0.3139, 0.9145, 0.6731], ["O", 0.17, 0.0924, 0.8569], ["O", 0.1187, 0.3182, 0.7568], ["Al", 0.4656, 0.5892, 0.8033], ["N", 0.8481, 0.1491, 0.6567], ["O", 0.0347, 0.8727, 0.9298], ["Al", 0.3102, 0.1761, 0.8309], ["N", 0.2293, 0.7395, 0.6952], ["Al", 0.0551, 0.7776, 0.7871], ["O", 0.3501, 0.5054, 0.7724], ["Al", 0.6108, 0.9758, 0.7307], ["Al", 0.5292, 0.1174, 0.8971], ["O", 0.6398, 0.8413, 0.6527], ["Al", 0.5787, 0.3551, 0.8706], ["Be", 0.5702, 0.6903, 0.8925], ["O", 0.6557, 0.355, 0.8046], ["O", 0.5001, 0.7638, 0.9077], ["O", 0.3769, 0.1928, 0.648], ["O", 0.6701, 0.1125, 0.7066], ["Al", 0.6624, 0.6585, 0.9451], ["O", 0.5476, 0.271, 0.6951], ["Al", 0.8469, 0.5123, 0.6687], ["Al", 0.819, 0.1133, 0.8305], ["O", 0.5195, 0.2819, 0.9058], ["O", 0.9954, 0.0341, 0.7615], ["O", 0.9677, 0.1191, 0.8205], ["Al", 0.0047, 0.1216, 0.6647], ["Al", 0.0766, 0.1731, 0.7363], ["O", 0.6186, 0.781, 0.9596], ["Al", 0.3611, 0.7902, 0.892], ["O", 0.5924, 0.2056, 0.8606], ["N", 0.6684, 0.6298, 0.693], ["Al", 0.0956, 0.6847, 0.7239], ["N", 0.4189, 0.9483, 0.9129], ["Al", 0.1181, 0.4236, 0.893], ["O", 0.3756, 0.3582, 0.7049], ["Al", 0.3654, 0.7858, 0.7797], ["Al", 0.5598, 0.6743, 0.6715], ["Al", 0.165, 0.5958, 0.6683], ["O", 0.8369, 0.2815, 0.8297], ["O", 0.5297, 0.4873, 0.9566], ["O", 0.857, 0.204, 0.9599], ["O", 0.1366, 0.4387, 0.6858], ["Al", 0.533, 0.2129, 0.6599], ["O", 0.0563, 0.91, 0.8109], ["Al", 0.8397, 0.7259, 0.7085], ["Al", 0.1768, 0.5972, 0.939], ["O", 0.3144, 0.6636, 0.6478], ["Al", 0.2169, 0.3645, 0.794], ["O", 0.7266, 0.0001, 0.8616], ["O", 0.9644, 0.245, 0.8988], ["O", 0.9377, 0.5697, 0.8337], ["O", 0.3101, 0.0171, 0.7027], ["Al", 0.6461, 0.0002, 0.6714], ["N", 0.5007, 0.0233, 0.6548], ["O", 0.0071, 0.8698, 0.6963], ["O", 0.1052, 0.458, 0.7975], ["O", 0.5754, 0.001, 0.9642], ["O", 0.1485, 0.9739, 0.977], ["O", 0.5038, 0.6248, 0.864], ["O", 0.0362, 0.5215, 0.7405], ["Al", 0.9908, 0.4439, 0.8261], ["O", 0.0855, 0.1748, 0.9637], ["O", 0.6073, 0.5165, 0.7519], ["N", 0.1886, 0.6347, 0.9002], ["Al", 0.6477, 0.2055, 0.8235], ["O", 0.143, 0.8102, 0.8568], ["O", 0.8184, 0.6689, 0.9596], ["O", 0.885, 0.6809, 0.6514], ["O", 0.8447, 0.3707, 0.6966], ["Al", 0.5137, 0.3221, 0.9439], ["Al", 0.3842, 0.2028, 0.7159], ["O", 0.8714, 0.6494, 0.7882], ["O", 0.7595, 0.8476, 0.7884], ["O", 0.2236, 0.7903, 0.7988], ["Al", 0.9498, 0.2986, 0.6851], ["Al", 0.291, 0.8839, 0.8333], ["O", 0.2901, 0.6768, 0.7485], ["Al", 0.9551, 0.9367, 0.9063], ["O", 0.9147, 0.6089, 0.7078], ["O", 0.496, 0.9265, 0.7596], ["Al", 0.6901, 0.1715, 0.9489], ["Al", 0.2971, 0.4169, 0.6767], ["O", 0.843, 0.9925, 0.9184], ["O", 0.0004, 0.1744, 0.7021], ["Al", 0.0576, 0.9085, 0.8507], ["Al", 0.1665, 0.0718, 0.9454], ["O", 0.1256, 0.4168, 0.9351], ["Al", 0.0477, 0.6263, 0.8731], ["O", 0.1674, 0.8642, 0.6494]]}, "structure_after_r2scan": {"lattice_angstrom": [[9.567, 5.524, 0.0], [-9.567, 5.524, 0.0], [0.0, 0.0, 45.952]], "sites_fractional": [["Ga", 0.0001, 0.5031, 0.6093], ["Ga", 0.1662, 0.8373, 0.6094], ["Ga", 0.9976, 0.9956, 0.608], ["Ga", 0.1656, 0.3265, 0.6112], ["Ga", 0.3304, 0.6657, 0.609], ["Ga", 0.3335, 0.1679, 0.6099], ["Ga", 0.4906, 0.4976, 0.6123], ["Ga", 0.6635, 0.8364, 0.6119], ["Ga", 0.4954, 0.0005, 0.6125], ["Ga", 0.6717, 0.342, 0.6077], ["Ga", 0.836, 0.6689, 0.6118], ["Ga", 0.8325, 0.1671, 0.6147], ["N", 0.1643, 0.6693, 0.5959], ["N", 0.3336, 0.0011, 0.5958], ["N", 0.1652, 0.1634, 0.5958], ["N", 0.3266, 0.4956, 0.5961], ["N", 0.4984, 0.8354, 0.5969], ["N", 0.5018, 0.3399, 0.5961], ["N", 0.6644, 0.6669, 0.5996], ["N", 0.8303, 0.0008, 0.5973], ["N", 0.6675, 0.1681, 0.5979], ["N", 0.837, 0.506, 0.5955], ["N", 0.9977, 0.8312, 0.5954], ["N", 0.9994, 0.3327, 0.5985], ["Ga", 0.1664, 0.6673, 0.5538], ["Ga", 0.334, 0.0002, 0.554], ["Ga", 0.167, 0.1666, 0.5537], ["Ga", 0.3323, 0.4989, 0.5541], ["Ga", 0.5001, 0.8344, 0.5545], ["Ga", 0.5, 0.3347, 0.554], ["Ga", 0.6662, 0.6666, 0.5554], ["Ga", 0.8322, 0.0004, 0.5546], ["Ga", 0.6669, 0.1658, 0.555], ["Ga", 0.8342, 0.5015, 0.5535], ["Ga", 0.9997, 0.8326, 0.5535], ["Ga", 0.9997, 0.3324, 0.555], ["N", 0.0, 0.5, 0.5401], ["N", 0.1667, 0.8333, 0.5401], ["N", 0.0, 0.0, 0.5401], ["N", 0.1667, 0.3333, 0.5401], ["N", 0.3333, 0.6667, 0.5401], ["N", 0.3333, 0.1667, 0.5401], ["N", 0.5, 0.5, 0.5401], ["N", 0.6667, 0.8333, 0.5401], ["N", 0.5, 0.0, 0.5401], ["N", 0.6667, 0.3333, 0.5401], ["N", 0.8333, 0.6667, 0.5401], ["N", 0.8333, 0.1667, 0.5401], ["Ga", 0.0, 0.5, 0.4975], ["Ga", 0.1667, 0.8333, 0.4975], ["Ga", 0.0, 0.0, 0.4975], ["Ga", 0.1667, 0.3333, 0.4975], ["Ga", 0.3333, 0.6667, 0.4975], ["Ga", 0.3333, 0.1667, 0.4975], ["Ga", 0.5, 0.5, 0.4975], ["Ga", 0.6667, 0.8333, 0.4975], ["Ga", 0.5, 0.0, 0.4975], ["Ga", 0.6667, 0.3333, 0.4975], ["Ga", 0.8333, 0.6667, 0.4975], ["Ga", 0.8333, 0.1667, 0.4975], ["N", 0.1667, 0.6667, 0.4836], ["N", 0.3333, 1.0, 0.4836], ["N", 0.1667, 0.1667, 0.4836], ["N", 0.3333, 0.5, 0.4836], ["N", 0.5, 0.8333, 0.4836], ["N", 0.5, 0.3333, 0.4836], ["N", 0.6667, 0.6667, 0.4836], ["N", 0.8333, 1.0, 0.4836], ["N", 0.6667, 0.1667, 0.4836], ["N", 0.8333, 0.5, 0.4836], ["N", 0.0, 0.8333, 0.4836], ["N", 1.0, 0.3333, 0.4836], ["Ga", 0.1667, 0.6667, 0.441], ["Ga", 0.3333, 1.0, 0.441], ["Ga", 0.1667, 0.1667, 0.441], ["Ga", 0.3333, 0.5, 0.441], ["Ga", 0.5, 0.8333, 0.441], ["Ga", 0.5, 0.3333, 0.441], ["Ga", 0.6667, 0.6667, 0.441], ["Ga", 0.8333, 1.0, 0.441], ["Ga", 0.6667, 0.1667, 0.441], ["Ga", 0.8333, 0.5, 0.441], ["Ga", 0.0, 0.8333, 0.441], ["Ga", 1.0, 0.3333, 0.441], ["N", 0.0, 0.5, 0.4271], ["N", 0.1667, 0.8333, 0.4271], ["N", 0.0, 0.0, 0.4271], ["N", 0.1667, 0.3333, 0.4271], ["N", 0.3333, 0.6667, 0.4271], ["N", 0.3333, 0.1667, 0.4271], ["N", 0.5, 0.5, 0.4271], ["N", 0.6667, 0.8333, 0.4271], ["N", 0.5, 0.0, 0.4271], ["N", 0.6667, 0.3333, 0.4271], ["N", 0.8333, 0.6667, 0.4271], ["N", 0.8333, 0.1667, 0.4271], ["Ga", 0.0, 0.5, 0.3845], ["Ga", 0.1667, 0.8333, 0.3845], ["Ga", 0.0, 0.0, 0.3845], ["Ga", 0.1667, 0.3333, 0.3845], ["Ga", 0.3333, 0.6667, 0.3845], ["Ga", 0.3333, 0.1667, 0.3845], ["Ga", 0.5, 0.5, 0.3845], ["Ga", 0.6667, 0.8333, 0.3845], ["Ga", 0.5, 0.0, 0.3845], ["Ga", 0.6667, 0.3333, 0.3845], ["Ga", 0.8333, 0.6667, 0.3845], ["Ga", 0.8333, 0.1667, 0.3845], ["N", 0.1667, 0.6667, 0.3706], ["N", 0.3333, 1.0, 0.3706], ["N", 0.1667, 0.1667, 0.3706], ["N", 0.3333, 0.5, 0.3706], ["N", 0.5, 0.8333, 0.3706], ["N", 0.5, 0.3333, 0.3706], ["N", 0.6667, 0.6667, 0.3706], ["N", 0.8333, 1.0, 0.3706], ["N", 0.6667, 0.1667, 0.3706], ["N", 0.8333, 0.5, 0.3706], ["N", 0.0, 0.8333, 0.3706], ["N", 1.0, 0.3333, 0.3706], ["H", 0.3333, 1.0, 0.3484], ["H", 0.1667, 0.1667, 0.3484], ["H", 0.3333, 0.5, 0.3484], ["H", 0.5, 0.8333, 0.3484], ["H", 0.6667, 0.6667, 0.3484], ["H", 0.6667, 0.1667, 0.3484], ["H", 0.8333, 0.5, 0.3484], ["H", 0.0, 0.8333, 0.3484], ["H", 1.0, 0.3333, 0.3484], ["Ga", 0.0021, 0.515, 0.9983], ["Ga", 0.1647, 0.8458, 0.0017], ["Ga", 0.0137, 0.9993, 0.002], ["Ga", 0.1601, 0.3164, 0.9984], ["Ga", 0.335, 0.672, 0.9992], ["Ga", 0.3315, 0.1613, 0.9985], ["Ga", 0.4982, 0.4939, 0.9985], ["Ga", 0.6633, 0.8303, 0.9988], ["Ga", 0.5117, 0.0017, 0.002], ["Ga", 0.6652, 0.3294, 0.9993], ["Ga", 0.8277, 0.663, 0.0008], ["Ga", 0.8411, 0.1708, 0.0002], ["N", 0.1694, 0.6752, 0.0133], ["N", 0.3441, 0.0024, 0.0137], ["N", 0.1731, 0.168, 0.0167], ["N", 0.3287, 0.4958, 0.0098], ["N", 0.501, 0.83, 0.015], ["N", 0.4977, 0.3308, 0.0138], ["N", 0.6613, 0.6625, 0.0136], ["N", 0.8383, 0.9985, 0.0115], ["N", 0.6759, 0.1687, 0.0154], ["N", 0.8326, 0.4989, 0.0133], ["N", 0.9894, 0.8222, 0.0168], ["N", 0.0075, 0.3441, 0.0119], ["Ga", 0.1669, 0.6677, 0.0561], ["Ga", 0.3354, 0.0015, 0.0564], ["Ga", 0.1684, 0.1675, 0.0576], ["Ga", 0.3328, 0.4989, 0.055], ["Ga", 0.5001, 0.8328, 0.0568], ["Ga", 0.4993, 0.3328, 0.0559], ["Ga", 0.6659, 0.666, 0.0561], ["Ga", 0.8335, 0.9993, 0.0556], ["Ga", 0.668, 0.1676, 0.0569], ["Ga", 0.8333, 0.4997, 0.0561], ["Ga", 0.9982, 0.8315, 0.0579], ["Ga", 0.0017, 0.3356, 0.0556], ["N", 0.0, 0.5, 0.0704], ["N", 0.1667, 0.8333, 0.0704], ["N", 0.0, 0.0, 0.0704], ["N", 0.1667, 0.3333, 0.0704], ["N", 0.3333, 0.6667, 0.0704], ["N", 0.3333, 0.1667, 0.0704], ["N", 0.5, 0.5, 0.0704], ["N", 0.6667, 0.8333, 0.0704], ["N", 0.5, 0.0, 0.0704], ["N", 0.6667, 0.3333, 0.0704], ["N", 0.8333, 0.6667, 0.0704], ["N", 0.8333, 0.1667, 0.0704], ["Ga", 0.0, 0.5, 0.113], ["Ga", 0.1667, 0.8333, 0.113], ["Ga", 0.0, 0.0, 0.113], ["Ga", 0.1667, 0.3333, 0.113], ["Ga", 0.3333, 0.6667, 0.113], ["Ga", 0.3333, 0.1667, 0.113], ["Ga", 0.5, 0.5, 0.113], ["Ga", 0.6667, 0.8333, 0.113], ["Ga", 0.5, 0.0, 0.113], ["Ga", 0.6667, 0.3333, 0.113], ["Ga", 0.8333, 0.6667, 0.113], ["Ga", 0.8333, 0.1667, 0.113], ["N", 0.1667, 0.6667, 0.127], ["N", 0.3333, 1.0, 0.127], ["N", 0.1667, 0.1667, 0.127], ["N", 0.3333, 0.5, 0.127], ["N", 0.5, 0.8333, 0.127], ["N", 0.5, 0.3333, 0.127], ["N", 0.6667, 0.6667, 0.127], ["N", 0.8333, 1.0, 0.127], ["N", 0.6667, 0.1667, 0.127], ["N", 0.8333, 0.5, 0.127], ["N", 0.0, 0.8333, 0.127], ["N", 1.0, 0.3333, 0.127], ["Ga", 0.1667, 0.6667, 0.1696], ["Ga", 0.3333, 1.0, 0.1696], ["Ga", 0.1667, 0.1667, 0.1696], ["Ga", 0.3333, 0.5, 0.1696], ["Ga", 0.5, 0.8333, 0.1696], ["Ga", 0.5, 0.3333, 0.1696], ["Ga", 0.6667, 0.6667, 0.1696], ["Ga", 0.8333, 1.0, 0.1696], ["Ga", 0.6667, 0.1667, 0.1696], ["Ga", 0.8333, 0.5, 0.1696], ["Ga", 0.0, 0.8333, 0.1696], ["Ga", 1.0, 0.3333, 0.1696], ["N", 0.0, 0.5, 0.1835], ["N", 0.1667, 0.8333, 0.1835], ["N", 0.0, 0.0, 0.1835], ["N", 0.1667, 0.3333, 0.1835], ["N", 0.3333, 0.6667, 0.1835], ["N", 0.3333, 0.1667, 0.1835], ["N", 0.5, 0.5, 0.1835], ["N", 0.6667, 0.8333, 0.1835], ["N", 0.5, 0.0, 0.1835], ["N", 0.6667, 0.3333, 0.1835], ["N", 0.8333, 0.6667, 0.1835], ["N", 0.8333, 0.1667, 0.1835], ["Ga", 0.0, 0.5, 0.2261], ["Ga", 0.1667, 0.8333, 0.2261], ["Ga", 0.0, 0.0, 0.2261], ["Ga", 0.1667, 0.3333, 0.2261], ["Ga", 0.3333, 0.6667, 0.2261], ["Ga", 0.3333, 0.1667, 0.2261], ["Ga", 0.5, 0.5, 0.2261], ["Ga", 0.6667, 0.8333, 0.2261], ["Ga", 0.5, 0.0, 0.2261], ["Ga", 0.6667, 0.3333, 0.2261], ["Ga", 0.8333, 0.6667, 0.2261], ["Ga", 0.8333, 0.1667, 0.2261], ["N", 0.1667, 0.6667, 0.24], ["N", 0.3333, 1.0, 0.24], ["N", 0.1667, 0.1667, 0.24], ["N", 0.3333, 0.5, 0.24], ["N", 0.5, 0.8333, 0.24], ["N", 0.5, 0.3333, 0.24], ["N", 0.6667, 0.6667, 0.24], ["N", 0.8333, 1.0, 0.24], ["N", 0.6667, 0.1667, 0.24], ["N", 0.8333, 0.5, 0.24], ["N", 0.0, 0.8333, 0.24], ["N", 1.0, 0.3333, 0.24], ["H", 0.3333, 1.0, 0.2622], ["H", 0.1667, 0.1667, 0.2622], ["H", 0.3333, 0.5, 0.2622], ["H", 0.5, 0.8333, 0.2622], ["H", 0.6667, 0.6667, 0.2622], ["H", 0.6667, 0.1667, 0.2622], ["H", 0.8333, 0.5, 0.2622], ["H", 0.0, 0.8333, 0.2622], ["H", 1.0, 0.3333, 0.2622], ["Al", 0.7556, 0.5388, 0.8217], ["O", 0.199, 0.1247, 0.7301], ["O", 0.0591, 0.4749, 0.8608], ["O", 0.3311, 0.7122, 0.9594], ["O", 0.4033, 0.5885, 0.7007], ["Al", 0.5546, 0.8862, 0.8374], ["O", 0.738, 0.985, 0.7502], ["O", 0.9907, 0.9729, 0.6484], ["N", 0.6405, 0.0415, 0.8119], ["O", 0.4912, 0.2183, 0.7465], ["Be", 0.788, 0.648, 0.8846], ["Al", 0.5189, 0.5146, 0.718], ["Al", 0.154, 0.4924, 0.7601], ["O", 0.6803, 0.6655, 0.9071], ["O", 0.7518, 0.3731, 0.7465], ["O", 0.5279, 0.853, 0.7018], ["O", 0.6915, 0.3644, 0.6484], ["O", 0.4192, 0.3248, 0.8522], ["Al", 0.3707, 0.4564, 0.859], ["O", 0.6177, 0.58, 0.8063], ["Al", 0.6107, 0.3657, 0.7666], ["O", 0.3148, 0.4591, 0.8246], ["O", 0.3408, 0.1978, 0.9569], ["O", 0.6906, 0.1533, 0.9106], ["Be", 0.011, 0.8441, 0.6613], ["O", 0.4444, 0.5142, 0.6511], ["O", 0.8153, 0.7782, 0.7431], ["Al", 0.0015, 0.2383, 0.9379], ["O", 0.1589, 0.2759, 0.6516], ["O", 0.1132, 0.1115, 0.9107], ["Al", 0.0395, 0.0579, 0.7978], ["Al", 0.6551, 0.2544, 0.7187], ["O", 0.3587, 0.0583, 0.8248], ["Be", 0.88, 0.4609, 0.7269], ["Al", 0.361, 0.7151, 0.7131], ["N", 0.646, 0.3019, 0.9599], ["Al", 0.1395, 0.9506, 0.7214], ["O", 0.9042, 0.8395, 0.8733], ["O", 0.3968, 0.8479, 0.8545], ["Be", 0.1707, 0.1965, 0.8829], ["N", 0.4805, 0.7651, 0.8045], ["Al", 0.9542, 0.6924, 0.9359], ["O", 0.2283, 0.3603, 0.8825], ["O", 0.1009, 0.8157, 0.7485], ["O", 0.0355, 0.6146, 0.9582], ["Al", 0.6343, 0.9168, 0.7838], ["Al", 0.7949, 0.0908, 0.8953], ["Be", 0.8286, 0.915, 0.7581], ["Al", 0.7273, 0.6776, 0.775], ["O", 0.7017, 0.5212, 0.8605], ["O", 0.9108, 0.624, 0.8994], ["O", 0.9935, 0.5139, 0.6507], ["Al", 0.4911, 0.8533, 0.9405], ["O", 0.2165, 0.2039, 0.8009], ["Al", 0.3074, 0.9108, 0.6733], ["O", 0.1608, 0.0933, 0.8573], ["O", 0.1112, 0.3144, 0.7573], ["Al", 0.4579, 0.5886, 0.8035], ["N", 0.8432, 0.1465, 0.6568], ["O", 0.028, 0.8745, 0.9298], ["Al", 0.3017, 0.1752, 0.8314], ["N", 0.2218, 0.736, 0.6955], ["Al", 0.0471, 0.7758, 0.7874], ["O", 0.3412, 0.5053, 0.7727], ["Al", 0.6024, 0.9716, 0.7306], ["Al", 0.5234, 0.1158, 0.8972], ["O", 0.6342, 0.8399, 0.6528], ["Al", 0.5708, 0.3526, 0.8706], ["Be", 0.5633, 0.6911, 0.8926], ["O", 0.6484, 0.3527, 0.8047], ["O", 0.4913, 0.7615, 0.9081], ["O", 0.3724, 0.1932, 0.6479], ["O", 0.664, 0.1089, 0.7066], ["Al", 0.657, 0.6586, 0.945], ["O", 0.5409, 0.2675, 0.6952], ["Al", 0.8425, 0.5093, 0.6689], ["Al", 0.8118, 0.1128, 0.8303], ["O", 0.5146, 0.2813, 0.9061], ["O", 0.9867, 0.0313, 0.7617], ["O", 0.9602, 0.1179, 0.8205], ["Al", 0.9992, 0.1186, 0.6649], ["Al", 0.0703, 0.1702, 0.7366], ["O", 0.6144, 0.7803, 0.96], ["Al", 0.3553, 0.7941, 0.8922], ["O", 0.5839, 0.2032, 0.8607], ["N", 0.661, 0.6291, 0.6938], ["Al", 0.0905, 0.6805, 0.7247], ["N", 0.4151, 0.9492, 0.9142], ["Al", 0.1144, 0.4293, 0.8933], ["O", 0.3686, 0.3544, 0.7051], ["Al", 0.356, 0.7828, 0.7799], ["Al", 0.5533, 0.6737, 0.6722], ["Al", 0.1593, 0.5928, 0.6684], ["O", 0.83, 0.281, 0.8303], ["O", 0.526, 0.4872, 0.9569], ["O", 0.8548, 0.2075, 0.96], ["O", 0.1305, 0.436, 0.686], ["Al", 0.5272, 0.2112, 0.66], ["O", 0.0472, 0.9083, 0.811], ["Al", 0.8329, 0.7216, 0.7089], ["Al", 0.1741, 0.6046, 0.9391], ["O", 0.3079, 0.6617, 0.6478], ["Al", 0.2093, 0.3629, 0.7944], ["O", 0.7202, 0.0018, 0.8617], ["O", 0.9616, 0.2488, 0.8996], ["O", 0.9293, 0.5688, 0.8345], ["O", 0.303, 0.0137, 0.7027], ["Al", 0.6404, 0.9986, 0.6713], ["N", 0.495, 0.0215, 0.6548], ["O", 0.0003, 0.8656, 0.6965], ["O", 0.0969, 0.4557, 0.798], ["O", 0.5761, 0.003, 0.9643], ["O", 0.1423, 0.9741, 0.9767], ["O", 0.4979, 0.6257, 0.8641], ["O", 0.0272, 0.5153, 0.7406], ["Al", 0.9833, 0.4437, 0.8266], ["O", 0.0862, 0.1836, 0.9637], ["O", 0.5983, 0.5119, 0.7523], ["N", 0.1825, 0.6388, 0.9003], ["Al", 0.6416, 0.2043, 0.8237], ["O", 0.1347, 0.8104, 0.8569], ["O", 0.8135, 0.6694, 0.9597], ["O", 0.8802, 0.6775, 0.6515], ["O", 0.8382, 0.3666, 0.6966], ["Al", 0.5099, 0.3221, 0.9438], ["Al", 0.3774, 0.1988, 0.7161], ["O", 0.864, 0.6474, 0.7888], ["O", 0.7491, 0.843, 0.7884], ["O", 0.2149, 0.7884, 0.7991], ["Al", 0.9441, 0.2956, 0.6851], ["Al", 0.2825, 0.8828, 0.8334], ["O", 0.278, 0.6741, 0.7486], ["Al", 0.9488, 0.9384, 0.9063], ["O", 0.9083, 0.6049, 0.708], ["O", 0.4871, 0.9211, 0.7594], ["Al", 0.6877, 0.1733, 0.9486], ["Al", 0.2916, 0.4144, 0.6769], ["O", 0.8348, 0.9914, 0.9182], ["O", 0.994, 0.1705, 0.7023], ["Al", 0.0494, 0.9088, 0.8507], ["Al", 0.1629, 0.0749, 0.9452], ["O", 0.1229, 0.4245, 0.9358], ["Al", 0.0401, 0.6271, 0.8729], ["O", 0.162, 0.8617, 0.6495]]}, "definitions": "The barrier for holes is the channel's valence edge less the insulator's, and that for electrons is the insulator's conduction edge less the channel's. By our own rule, the glass's valence edge passes over one filled level for every 20 anions, which in oxides usually puts it 0.2 to 0.7 eV under the highest, and with nitrogen can put it further. Its conduction edge passes over up to as many empty levels that are spread over fewer than ten atoms.", "run_times": ["r²SCAN and HSE06 on the channel's crystal (4 atoms): 11 s on 16 vCPUs (Intel Xeon).", "melt, quench and vibrations of the glass with PET-MAD, 6 runs (124 atoms): 2,206 to 2,318 s each on 4 vCPUs (AMD EPYC).", "r²SCAN relaxation of the glass in the DFT code, 6 runs (124 atoms): 86 to 354 s each on 16 vCPUs (AMD EPYC, Intel Xeon).", "levels of the glass in the DFT code, once with HSE06 and twice with dielectric-dependent PBE0, 6 runs (124 atoms): 117 to 276 s each on 16 vCPUs (AMD EPYC, Intel Xeon).", "melt and quench of the insulator on the channel with PET-MAD, 10 runs (312 atoms): 999 to 1,919 s each on 16 vCPUs (AMD EPYC, Intel Xeon).", "r²SCAN relaxation of the stack in the DFT code, 10 runs (402 atoms): 303 to 909 s each on 16 vCPUs (AMD EPYC, Intel Xeon)."]}